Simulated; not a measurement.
{"film": "amorphous In–Ga–Zn oxide (In:Ga:Zn = 3:1:2)", "defect": "two H in an oxygen vacancy", "method": "Plane-wave PAW DFT in VASP 6.6.1, with the potentials In_d, Ga_d_GW, Zn, O and H, at 450 eV, in a periodic amorphous cell of about 72 metal atoms, made self-consistent at the one k-point (¼, ¼, ¼). Each run begins with a rough one in PBEsol, which in a charged cell gives a BRMIX warning, as it starts from neutral atoms. Every run is a single point at a structure that r²SCAN relaxed in our DFT code, in a cell that a learned potential had quenched. A defect's structure is a minimum from a search about one site. It needn't be the lowest there, nor its charge the stable one. The cell has one defect for about 100 O, and a uniform background cancels any charge. Its O are matched to the perfect film's by the least movement, which also names any vacant site, and a distance from the defect is from the nearest of that site and its H. r²SCAN and LAK are meta-GGAs, and HSE06 is a screened hybrid. A shift is a core electron's binding energy, as XPS sees it, less its element's mean in the perfect cell. An initial-state shift has no hole, and is that of the depth of r²SCAN's 1s level, for the metals too. A shift with the hole comes from the cost in total energy of taking an electron from one atom's O 1s, In 3d, Ga 2p or Zn 2p shell and out of the cell, while the valence electrons relax, without spin, and the atoms and the other core electrons are held. That cost less the 1s level's depth is set against its mean over eight O, or two atoms of that metal, drawn at random from the perfect cell, and the difference is added to the initial-state shift. A defect's cell is aligned with the perfect one on the levels of the half of the atoms that lie furthest from the defect. The atoms described are any hydroxyl's O, the nearest metal to any H on metal and, where electrons are trapped, the nearby metal or pair of metals whose spheres gain most s electrons in r²SCAN. Beside an H, those must also match the metals that hold the electrons in our DFT code. If that leaves no O or no metal, the most changed one is added, which is that within 4 Å whose 1s level the defect moves most, up or down. In, Ga and Zn count as bonded to O within 2.65, 2.35 and 2.5 Å, and to H within 2.45, 2.2 and 2.25, and H to O within 1.3.", "film's_making": "The film is modelled by 7 cubic, periodic and stoichiometric cells of 168 atoms, with no surface and no hydrogen of their own. A learned potential cooled each from a melt, at 10 K/ps from 1,900 to 700 K, at no pressure. 1 more of this film's cells was dropped for beginning to crystallise. r²SCAN relaxed the cells to zero pressure, though a cube keeps a shear stress of about 1 GPa, and aged them: it put a vacancy (neutral, and +2) or a proton at each O, or a hydride beside each metal atom, relaxed, undid that and relaxed again, and kept any form that was over 0.04 eV lower with no O–O or metal–metal bond. A wider search can still find lower ones. A sputtered or ALD film isn't made so, and its structure may differ.", "known_errors": "An initial-state shift can have the wrong sign beside a defect: in our first 450 or so defects, r²SCAN's hole added 0.4 to 1.0 eV at a hydroxyl, and took 0.3 to 1.0 eV from a metal with trapped electrons, 0.2 ± 0.1 from a hydride's metal and 0.1 ± 0.2 from an O beside a vacancy. Beside a charged defect that was alone, with no free carriers, the shifts would be roughly 0.2 eV higher for each positive charge and lower for each negative one, which can be 100% of them, and that isn't added. The few drawn atoms leave the zero of the shifts with a hole unsure by about 0.04 eV, or 8% of a shift of 0.5 eV. In five defects' cells, a cutoff of 600 eV or four k-points moved r²SCAN's shifts by at most 0.01 eV, or 2% of their mean size. Between gases, such shifts were within about 5% of those of PySCF with all electrons, though each metal had only two or three gases. No larger cell was tried, and no second code has repeated a film.", "lab_check": "Against hydroxyls' measured O 1s shifts in eight crystalline hydroxides and oxyhydroxides, r²SCAN's were 14% (0.16 eV) off on average, mostly too small, which passes our bar of 25%. LAK's and HSE06's were 12% off. In amorphous InGaZnO₄, ZnGa₂O₄ and ZnAl₂O₄, seven separations of O 1s from a metal's line, less the same in that metal's own oxide, were 92% (0.23 eV) off in r²SCAN, which misses that bar, though the sources themselves scatter by 0.1 to 0.3 eV. The shifts of metal–metal bonds in GaSe and InSe had the right sign and were 33% too small, but are too few for a test. No shift at a vacancy or a hydride was checked.", "series": "XPS shifts: pairs of H in oxygen vacancies in amorphous In–Ga–Zn oxide (In:Ga:Zn = 3:1:2)", "cell": {"name": "cell 6, site 148", "atoms_with_no_defect": "In36 Ga12 Zn24 O96", "side_Å": 12.86, "film's_density_g/cm³": 6.19}, "charge": "0", "hydrogen_is": "two H on metals", "metals_about_the_vacant_site_in_the_perfect_film": "InZn2", "atoms_within_4_Å_of_the_defect_or_described_below,_by_their_numbers_in_this_cell,_xyz_in_Å": "the vacant site: -0.28 0.02 -0.52; H 167: 0.00 0.00 0.00; H 168: -0.48 -0.72 -2.14; Zn 58: -2.02 -0.24 -1.98; Zn 71: -0.96 0.10 1.35; In 10: 1.13 -1.43 -0.43; In 14: -0.17 -2.32 -3.41; O 139: 1.83 -1.19 -2.70; O 82: -2.57 -1.61 -3.27; O 135: 0.22 -3.13 -1.50; O 101: 0.13 0.96 -4.13; O 100: 2.83 0.05 -0.11; O 125: 0.61 -2.38 1.47; O 158: 0.42 0.08 2.85; O 108: -1.65 1.92 1.41; O 83: -2.05 1.72 -2.11; Ga 40: 1.79 0.47 -3.51; O 143: 1.77 2.21 1.01; O 72: -3.38 -0.12 -0.57; O 73: -2.21 -1.32 1.82; O 141: 1.73 1.80 -2.19; In 11: -0.22 2.56 -2.51; Ga 37: 2.64 1.86 -0.61; O 153: -0.73 -1.63 -5.31; In 12: 2.46 0.60 2.21; Zn 50: -1.14 -2.97 1.16; Zn 67: -3.23 1.86 0.01; In 25: 0.05 3.34 1.41; Ga 43: -0.80 0.30 -5.62; Ga 42: 0.32 -1.75 3.19; O 75: -0.41 3.84 -0.79; O 154: -1.27 -4.19 -3.63; O 77: -2.42 -3.47 -0.14; O 87: 2.75 -2.82 -0.28", "atoms": [{"line": "O 1s of atom 83", "is": "the most changed O within 4 Å", "neighbours_(and_how_many_O_each_metal_has)": "Ga at 1.85 Å (4 O), Zn at 1.96 Å (3 O), In at 2.06 Å (5 O), Zn at 2.43 Å (6 O)", "from_the_defect_Å": 2.9, "in_the_perfect_film": "Ga at 1.83 Å (4 O), Zn at 1.97 Å (4 O), In at 2.05 Å (5 O), Zn at 2.42 Å (6 O)", "moved_from_there_Å": 0.09, "initial-state_shift_in_r²SCAN_eV": 0.36, "of_which_the_change_from_the_perfect_film_eV": 0.22, "shift_with_the_hole_eV": {"r²SCAN": 0.48, "LAK": 0.48, "HSE06": 0.48}}, {"line": "Zn 2p of atom 71", "is": "the nearest metal to an H on metal", "neighbours": "O at 1.95, 1.95 and 2.03 Å; H at 1.66 Å; nearest metal Ga at 2.90 Å", "from_the_defect_Å": 1.66, "in_the_perfect_film": "O at 1.94, 1.96, 1.98 and 2.06 Å; nearest metal Ga at 2.94 Å", "moved_from_there_Å": 0.08, "initial-state_shift_in_r²SCAN_eV": 0.81, "of_which_the_change_from_the_perfect_film_eV": 0.8, "shift_with_the_hole_eV": {"r²SCAN": 0.49, "LAK": 0.52, "HSE06": 0.49}}, {"line": "Zn 2p of atom 58", "is": "the nearest metal to an H on metal", "neighbours": "O at 1.96, 1.96 and 1.97 Å; H at 1.62 Å; nearest metal Ga at 2.91 Å", "from_the_defect_Å": 1.62, "in_the_perfect_film": "O at 1.90, 1.93, 1.97 and 1.99 Å; nearest metal Ga at 2.89 Å", "moved_from_there_Å": 0.43, "initial-state_shift_in_r²SCAN_eV": 0.34, "of_which_the_change_from_the_perfect_film_eV": 0.72, "shift_with_the_hole_eV": {"r²SCAN": -0.03, "LAK": -0.04, "HSE06": -0.05}}], "other_atoms_within_4_Å": {"columns": "the atom (and its neighbours), its distance from the defect in Å, its initial-state shift in r²SCAN, and the change in that from the perfect film, in eV", "rows": ["In 10 (5 O and 1 H, was 6 O) 1.88 0.54 0.63", "In 14 (6 O and 1 H, was 6 O) 2.07 0.14 0.07", "O 139 (In3Ga) 2.42 0.69 -0.11", "O 82 (In2GaZn, was InGaZn) 2.54 -0.37 -0.14", "O 135 (In3Zn) 2.59 -0.18 -0.01", "O 101 (InGa2) 2.67 0.01 -0.14", "O 100 (In3Ga) 2.83 0.42 0.01", "O 125 (InGaZn) 2.86 -0.08 -0.01", "O 158 (InGaZn2) 2.88 0.41 -0.02", "O 108 (InGaZn2) 2.90 0.57 0.18", "Ga 40 (4 O) 2.90 0.39 -0.02", "O 143 (In2Ga) 3.01 0.11 0.01", "O 72 (InZn3) 3.10 -0.32 0.21", "O 73 (In2Zn2) 3.15 0.04 0.07", "O 141 (InGa2) 3.16 0.75 0.01", "In 11 (5 O) 3.23 0.44 0.04", "Ga 37 (4 O) 3.28 0.28 0.00", "O 153 (In3Ga) 3.31 0.03 -0.13", "In 12 (6 O) 3.36 0.19 -0.03", "Zn 50 (4 O) 3.38 0.06 0.01", "Zn 67 (6 O) 3.52 -0.23 0.10", "In 25 (6 O) 3.63 -0.21 0.03", "Ga 43 (5 O) 3.64 -0.37 -0.14", "Ga 42 (4 O) 3.65 0.06 -0.06", "O 75 (In3Ga) 3.83 0.02 0.06", "O 154 (In4) 3.86 -0.02 0.01", "O 77 (In3Zn) 3.92 -0.37 0.03", "O 87 (In3Zn2) 3.95 0.07 -0.07"]}, "initial-state_shifts_in_r²SCAN_of_the_cell's_95_O": {"mean_change_from_the_perfect_film_of_the_18_within_4_Å_eV": 0.01, "greatest_eV": {"here": 1.07, "at_the_same_sites_in_the_perfect_film": 1.0}, "number_over_+0.8_eV": {"here": 1, "at_the_same_sites_in_the_perfect_film": 3}}, "mean_seconds_for_one_hole_on_16_vCPUs,_with_the_last_two_starting_from_r²SCAN's_orbitals": {"the start in PBEsol": 281, "r²SCAN": 466, "LAK": 751, "HSE06": 2955}, "run_times": ["r²SCAN ground state, with core levels and field gradients, in VASP, 2 runs (168 to 169 atoms): 810 to 914 s each on 16 vCPUs (AMD EPYC, Intel Xeon).", "single points with a core hole in r²SCAN, then LAK, then HSE06, in VASP, 3 runs (169 atoms): 4,301 to 4,650 s each on 16 vCPUs (AMD EPYC, Intel Xeon).", "LAK ground state, with core levels and field gradients, in VASP (169 atoms): 1,262 s on 16 vCPUs (AMD EPYC).", "HSE06 ground state, with core levels and field gradients, in VASP (169 atoms): 2,892 s on 16 vCPUs (Intel Xeon)."]}